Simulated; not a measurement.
{"formula": "EuFe4Sb12", "space_group": "Im-3", "property": "Mössbauer parameters", "of": {"nucleus": "151Eu"}, "method": {"name": "r²SCAN", "program": "dft", "known_error": "In our tests its isomer shifts missed 26 measured ones by 1.3 mm/s on average, of a range of 14."}, "notes": ["The parameters are for atoms at rest. Velocities are for the γ ray of 21.54 keV.", "The isomer shift is against EuF₃, from the density at the nucleus by a straight line that is fitted to the measured shifts of 26 sites. It spreads the shifts of Eu(II) about half as widely again as they are measured. For Eu(III) it has held only in oxides and a fluoride. Beside Cl and Br, r²SCAN left that ion partly divalent, and its shift 4 mm/s too low.", "In a metal, Eu that is really trivalent or of intermediate valence can come out too nearly divalent, with a shift that is several mm/s too low.", "The values leave out spin–orbit coupling.", "The remaining notes are on the crystal's structure and ground state.", "r²SCAN puts Eu's filled 4f levels too high, which narrows the gap of a compound of divalent Eu or closes it, and its volume can be 5% too small. r²SCAN puts the magnetic metals Cr, Fe and Co too low in energy beside many of their compounds, so one that has been made can seem unstable, most of all where that element is among its competing phases.", "r²SCAN can give a metal moments that are too large, or that the real one lacks, and can choose the wrong order."], "caution": "The crystal's structure or ground state is in some doubt; see the notes after the results.", "structure": {"cell": {"a": 9.2}, "sites": [["Eu", "2a", 0, 0, 0], ["Fe", "8c", 0.25, 0.25, 0.25], ["Sb", "24g", 0, 0.1604, 0.3368]], "relaxed_in": "r²SCAN", "starting_structure": "a calculated one from the Open Quantum Materials Database"}, "values": {"sites": {"Eu": {"isomer_shift_mm_per_s": -11.4, "quadrupole_coupling_mm_per_s": 0}}}, "ground_state": {"method": "r²SCAN", "program": "dft", "energy_above_hull_meV_per_atom": 40, "magnetic_order": "antiferromagnetic", "kind_of_order_is_decided_in_this_method": false}, "notes_on_the_results": {"notes": ["No hyperfine field is given, since in our tests at Eu and Gd its contact part was 3 to 8 times the whole measured field.", "The remaining notes are on the crystal's structure and ground state.", "The magnetic order is undecided, since the lowest states are too close to rank with confidence."]}, "run_times": {"this_property": ["r²SCAN single point with electric field gradients, 2 runs (34 atoms, spin-polarised): 1.9 min (128 k-points) and 2.0 min (5×5×5 k-mesh) on 16 vCPUs (AMD EPYC)."]}}